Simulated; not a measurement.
{"material": "amorphous Si₇₁Li₂₉ oxide", "family": "silicate glasses and oxynitrides", "design": {"base": "Si", "second": "Li", "second_percent": 29, "third": null, "third_percent": 0, "fourth": null, "fourth_percent": 0, "nitrogen": 0}, "nominal_atomic_percent": {"Li": 11.31, "O": 61.01, "Si": 27.68}, "method": "The learned potential PET-MAD-S 1.6 cooled 6 melts of about 100 atoms (starting temperature 4100 to 4400 K) at 110 to 120 K/ps, with its pressure corrected to DFT's, to 45% of their starting temperature, and then to 300 K in a few ps. r²SCAN+rVV10 then relaxed each glass's atoms and volume at 0 K. Springs kept the hot anions from pairing. So fast a quench leaves more disorder than a real glass has, and the composition may really crystallise or unmix. VASP then calculated the cells in r²SCAN+rVV10 at one k-point, without spin. A cell counts as relaxed if no force is over 0.15 eV/Å. A learned potential proposes how the ions follow a strain or a field, and directions in which it slides are pinned. That can leave one cell's modulus a fifth too high. The moduli are Voigt's averages, an upper bound. Neighbours are counted within 1.32 times the cation's usual distance to its three nearest anions, and their means are over the cations. The mean bond length averages each kind of bond's median. The formation energy is from the elements' crystals and molecules, whose runs had their own cutoff and k-meshes, with no correction. The electrons' responses are plain r²SCAN's. The spectrum is of independent electrons on a finer mesh, with the empty bands raised by HSE06's shift. Tauc's line is fitted where α is 30,000 to 200,000 per cm, and no gap is given where it ends well below the cells' lowest transitions. The index is at 633 nm, from ε∞ in a finite field, with that spectrum's dispersion.", "check_against_measurements": {"summary": "Against measurements on dense films and bulk glasses of oxides and oxynitrides, this method's mean error, and its root-mean-square error in a change, were: density 1% low and 5% (45 cases); Young's modulus 18% low and 21% (29 cases); index 1% high and 3% (34 cases); dielectric constant κ 3% low and 37% (76 cases); Tauc gap 13% low and 23% (31 cases, and 1 with no value). Over amorphous materials of all sorts, they were 1% high and 2% for 50 bond lengths, and 1% high and 13% for 53 coordination numbers. No formation energy or thermal conductivity was compared.", "properties": {"density": {"bar": "met", "least_change_taken_as_resolved": "12%"}, "Young's modulus": {"bar": "missed, with an error in a change of 21% (23% among films), against a bar of 11% and 64% for predicting no change", "least_change_taken_as_resolved": "26%"}, "refractive index": {"bar": "missed, with an error in a change of 4.1% among films, against a bar of 3.5% and 19% for predicting no change", "least_change_taken_as_resolved": "7%"}, "dielectric constant κ": {"bar": "missed, with an error in a change of 37% (45% among films), against a bar of 15% and 90% for predicting no change", "least_change_taken_as_resolved": "57%"}, "Tauc gap": {"bar": "missed, with an error in a change of 23%, against a bar of 9% and 39% for predicting no change", "least_change_taken_as_resolved": "26%"}, "mean bond length": {"bar": "missed, with an error in a change of 2.7% among films, against a bar of 2% and 22% for predicting no change", "least_change_taken_as_resolved": "4%"}, "mean coordination number": {"bar": "missed, with an error in a change of 13% (15% among films), against a bar of 10% and 69% for predicting no change", "least_change_taken_as_resolved": "17%"}}}, "density_g_per_cm3": {"mean": 2.39, "standard_error": 0.044, "cells": 6}, "youngs_modulus_gpa": {"mean": 69.364, "standard_error": 2.995, "cells": 6}, "refractive_index": {"mean": 1.526, "standard_error": 0.014, "cells": 4}, "static_dielectric_constant": {"mean": 5.475, "standard_error": 0.234, "cells": 4}, "tauc_gap_ev": {"mean": 6.991, "standard_error": 0.088, "cells": 4}, "mean_coordination": {"mean": 3.919, "standard_error": 0.043, "cells": 6}, "mean_bond_length_angstrom": {"mean": 1.727, "standard_error": 0.01, "cells": 6}, "formation_energy_ev_per_atom": {"mean": -2.872, "standard_error": 0.001, "cells": 6}, "reuss_lower_bound_on_youngs_modulus_gpa": 57.485, "neighbours": {"Li": {"O": {"number": 3.632, "median_distance_angstrom": 2.005}}, "O": {"Li": {"number": 0.675, "median_distance_angstrom": 2.005}, "Si": {"number": 1.831, "median_distance_angstrom": 1.625}}, "Si": {"O": {"number": 4.036, "median_distance_angstrom": 1.625}}}, "spectrum": {"note": "Near and below the gap it includes the defect states that so fast a quench leaves.", "photon_energy_ev": [6.0, 6.5, 7.0, 7.5, 8.0, 8.5, 9.0, 9.5, 10.0], "epsilon_2": [0.004, 0.019, 0.045, 0.106, 0.165, 0.304, 0.539, 0.786, 1.105]}, "notes_on_the_results": {"remarks": ["HSE06's highest filled and lowest empty levels at Γ, which may be a defect's, lie 6.20, 5.94, 5.57, 5.89 eV apart in the cells. It puts the six levels on each side of the gap 1.15 eV further apart, on average, than r²SCAN does.", "Tauc's line is fitted to the cells' mean r²SCAN spectrum of independent electrons, raised by that much, where α is 30,000 to 200,000 cm⁻¹. α first reaches 10,000 cm⁻¹ at 7.05 eV and 100,000 cm⁻¹ at 8.75 eV.", "The cells' own indices are 1.543, 1.552, 1.520, 1.489, and those cells' mean density is 2.400 g/cm³."]}, "run_times": ["melt and quench on the learned potential PET-MAD-S 1.6 (with VASP's single points, to correct its pressure), 6 runs (96 to 102 atoms): 6,478 to 9,008 s each on 4 vCPUs (AMD EPYC).", "r²SCAN+rVV10 relaxation in VASP, 6 runs (96 to 102 atoms): 179 to 558 s each on 16 vCPUs (AMD EPYC, Intel Xeon).", "r²SCAN response to a field in VASP, 4 runs (96 to 102 atoms): 753 to 1,499 s each on 16 vCPUs (AMD EPYC, Intel Xeon).", "r²SCAN+rVV10 force constants in VASP, 4 runs (96 to 102 atoms): 387 to 514 s each on 16 vCPUs (AMD EPYC, Intel Xeon).", "r²SCAN+rVV10 elastic constants in VASP, 6 runs (96 to 102 atoms): 583 to 1,127 s each on 16 vCPUs (AMD EPYC, Intel Xeon).", "HSE06 levels in VASP, 4 runs (96 to 102 atoms): 134 to 450 s each on 16 vCPUs (AMD EPYC, Intel Xeon).", "r²SCAN optical spectrum in VASP, 4 runs (96 to 102 atoms): 313 to 894 s each on 16 vCPUs (AMD EPYC, Intel Xeon).", "r²SCAN response to a field in VASP (again, by damped steps, as the Born charges had missed their sum rule) (102 atoms): 2,359 s on 16 vCPUs (AMD EPYC)."]}